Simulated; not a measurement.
{"formula": "ZnTe", "space_group": "F-43m", "property": "core-level shift in X-ray photoemission", "of": {"line": "Te 3d", "reference": "NiTe₂, in space group 164"}, "method": {"name": "r²SCAN without spin–orbit coupling, with a core electron taken out of one atom in a supercell of 32 atoms, and the valence electrons relaxed (ΔSCF). Our own script subtracts the reference crystal's result", "program": "VASP 6.6.1, with our DFT code and pydefect 0.10.1 for a charged supercell's images", "known_error": "In our tests on 31 lines of mostly covalent crystals with a gap and no oxygen or halogen, it missed the measured shifts by 0.3 eV on average, usually too high, and by about 0.9 in diamond, AlN and ZnS, while in ionic oxides most shifts were about 1 eV too high."}, "notes": ["The hole leaves the supercell charged. The screening part includes a correction of +0.28 eV for its periodic images, with the electrons' permittivity of 7.8 that our DFT code gives in r²SCAN.", "Counted from the valence band's top, as the known error's measurements of such crystals are too, a shift tells as much of that top as of the atom's charge. Counted from the Fermi level, as most spectra are, the line would lie higher by up to that top's real distance from the conduction band. The top is r²SCAN's, whose error differs between kinds of state, so a small shift between two crystals with unlike tops may be the functional's.", "If the valence band's top is mainly of the p states of Te, spin–orbit coupling would raise it, and the shift with it, by tenths of an eV.", "A positive shift is a higher binding energy than the reference's. The initial-state part is from the level's depth in the ground state, and the screening part is positive where the hole is screened less well than in the reference. Satellites, vibrations and surfaces are left out.", "The level's depth is from the crystal's own cell, and the screening part from two runs of the supercell with the same settings, with the hole and without. There the hole's atom is a species of its own, and the others may have softer PAW files.", "The reference was calculated at its measured structure.", "The remaining notes are on the crystal's structure and ground state.", "The gap in r²SCAN+rVV10 is typically 20 to 30% too narrow, by our tests.", "With spin–orbit coupling a gap in r²SCAN+rVV10 is usually too narrow, so it needn't be nearer the real one than the gap without."], "structure": {"cell": {"a": 6.082}, "sites": [["Zn", "4a", 0, 0, 0], ["Te", "4c", 0.25, 0.25, 0.25]], "relaxed_in": "r²SCAN+rVV10", "starting_structure": "a measured one from the Crystallography Open Database"}, "values": {"binding_energy_from_the_valence_band_top_eV": 572.35, "binding_energy_shift_eV": -0.27, "initial_state_part_eV": -1.28, "screening_part_eV": 1.01, "counted_from": "the valence band's top", "reference_counted_from": "the Fermi level"}, "ground_state": {"method": "r²SCAN+rVV10", "program": "our DFT code", "energy_above_hull_meV_per_atom": 0, "magnetic_order": "none"}, "run_times": {"this_property": ["Our DFT code, r²SCAN DFPT permittivity and Born charges with their ground state (2 atoms, 7×7×7 k-mesh, 7×7×7 k-mesh for the density and further k-points of its own for the field's response): 8 s on 4 vCPUs (AMD EPYC).", "pydefect, image-charge correction: 1 s on 4 vCPUs (AMD EPYC).", "Its runs, timed or not, include those on its reference."]}}